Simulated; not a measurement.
{"formula": "Pb(SCN)Cl", "space_group": "Pnma", "property": "spin–orbit splittings at the band edges", "method": {"name": "r²SCAN with spin–orbit coupling", "program": "dft", "known_error": "In our tests on 11 semiconductors with no atom heavier than tellurium, r²SCAN's split-off energies were typically 5% under the measured ones (in Carrier and Wei, arXiv:cond-mat/0403409), while its gaps are usually too narrow, and its spin splittings have had only one test against measurement (Sakano et al., arXiv:1205.3005)."}, "notes": ["The bands, and so the gap, were made self-consistent with spin–orbit coupling, with no atom moved.", "The crystal has an inversion, which with time reversal keeps every level twofold, so no band's spins are split.", "Coordinates of k are in the reciprocal axes of the conventional cell.", "The remaining notes are on the crystal's structure and ground state.", "Without spin–orbit coupling, the gap in r²SCAN of a halide of Tl or Pb is typically about 10% too narrow.", "With spin–orbit coupling a gap in r²SCAN is usually too narrow, so it needn't be nearer the real one than the gap without."], "values": {"r²SCAN_gap_without_the_coupling_eV": 3.44, "r²SCAN_gap_with_the_coupling_eV": 2.83, "valence_top_at": "Γ", "conduction_bottom_at": "near k = (0.25, 0, 0)", "valence_spin_splitting_meV": 0, "valence_spin_splitting_coefficient_α_eV_Å": 0, "conduction_spin_splitting_meV": 0, "conduction_spin_splitting_coefficient_α_eV_Å": 0}, "structure": {"cell": {"a": 10.133, "b": 4.225, "c": 9.853}, "sites": [["Pb", "4c", 0.1957, 0.25, 0.0728], ["C", "4c", 0.0193, 0.25, 0.6405], ["N", "4c", 0.1295, 0.25, 0.6032], ["S", "4c", 0.3659, 0.25, 0.8092], ["Cl", "4c", 0.4026, 0.25, 0.3978]], "relaxed_in": "r²SCAN", "starting_structure": "a measured one from the Crystallography Open Database"}, "ground_state": {"method": "r²SCAN", "program": "dft", "energy_above_hull_meV_per_atom": 174, "magnetic_order": "none"}, "notes_on_the_results": {"notes": ["Without the coupling, neither edge is a threefold level that lies clear of the other bands, so no split-off energy is given."]}, "run_times": {"this_property": ["r²SCAN+SOC single point with band energies (20 atoms, 24 k-points, with a search for the band edges over many further k-points): 18 s on 16 vCPUs (AMD EPYC)."]}}